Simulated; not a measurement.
{"material": "amorphous Si₀.₉La₀.₁O₁.₁₉N₀.₅₁ on GaN", "family": "amorphous insulators on GaN and silicon carbide", "design": {"channel": "GaN", "host": "Si", "guest": "La", "share": 0.1, "nitrogen": 0.3}, "what": "one cell of amorphous Si₀.₉La₀.₁O₁.₁₉N₀.₅₁", "formula": "La4N22O51Si39", "method": "Quenched from the melt with the learned potential PET-MAD, which also gave the vibrations, and relaxed with its cell in r²SCAN (our DFT code). The gap with vibrations is from one snapshot, so its difference from the gap at rest is noisy. A gap is at Γ. It passes over one filled level for every 20 anions, and up to as many empty ones that are spread over fewer than ten atoms. The optical permittivity is from r²SCAN in VASP.", "check_against_measurements": {"summary": "Barriers for holes were compared with 18 photoemission values from three groups, mostly of simple oxides on GaN. A change of insulator within one group's values was 0.63 eV off, against 1.03 eV for predicting no change, but among the metal oxides alone it was hardly better than predicting no change. Barriers for electrons failed the same check (1.6 eV off, no better than no change), and oxynitrides, the interface's own dipole and the other properties are unchecked.", "properties": {"barrier for holes": {"bar": "missed, with an error in a change of 0.63 eV, where 0.5 was allowed and predicting no change gives 1.03", "least_change_taken_as_resolved": "0.65 eV"}}, "failed": {"barrier for electrons": "an error in a change of 1.63 eV, against a bar of 0.50 and 1.60 for predicting no change"}}, "known_limit": "Against 12 measured cases on GaN and SiC, ten of this method's conduction edges were within about 0.8 eV, as often high as low. MgO's was about 3 eV too low, and that of an oxide of Al and Ti 1.5 eV too high. So a change in the barrier for electrons between insulators was no better than predicting none.", "caveats": ["By our own rule, a cell is partly crystallised if its cations' strongest Bragg peak is over half a perfect crystal's. Glassy ones have 0.15 to 0.4 of it, and some lie between.", "The hybrid's gaps of these glasses can miss those of real films by about 2 eV either way. Silica's is 9.9 eV against a measured 8.9 (Afanas'ev and Stesmans, 2000), and MgO's barriers on GaN are 2.3 eV for holes and 0.1 for electrons, against a measured 1.2 and 2.8 (Supardan and colleagues, 2019)."], "quench_ps": 13.8, "partly_crystallised": false, "density_g_cm3": 2.764, "optical_permittivity_zz": 2.662, "gap_ev": {"r2scan": 4.188, "hse06": 5.276, "dielectric_dependent_pbe0": 7.134, "dielectric_dependent_pbe0_with_vibrations": 6.823}, "cations": {"La": {"anions_around": 6.5, "median_bond_angstrom": 2.641}, "Si": {"anions_around": 3.974, "median_bond_angstrom": 1.653}}, "largest_force_left_ev_angstrom": 0.055, "structure_from_learned_potential": {"lattice_angstrom": [[11.856, 0.0, 0.0], [0.0, 11.856, 0.0], [0.0, 0.0, 11.856]], "sites_fractional": [["O", 0.0491, 0.9124, 0.7568], ["Si", 0.1125, 0.9429, 0.1776], ["O", 0.8025, 0.1715, 0.542], ["Si", 0.9261, 0.3651, 0.6959], ["Si", 0.9692, 0.9925, 0.4034], ["O", 0.2132, 0.2355, 0.5151], ["O", 0.7926, 0.3248, 0.6969], ["Si", 0.716, 0.2548, 0.6083], ["La", 0.2555, 0.8077, 0.9806], ["O", 0.2875, 0.414, 0.6326], ["O", 0.964, 0.7146, 0.7075], ["O", 0.9088, 0.6614, 0.5113], ["N", 0.2689, 0.6952, 0.5592], ["O", 0.6539, 0.7928, 0.1237], ["Si", 0.5077, 0.001, 0.9393], ["N", 0.8197, 0.4124, 0.9767], ["O", 0.9159, 0.144, 0.188], ["Si", 0.803, 0.0985, 0.2501], ["O", 0.8948, 0.6675, 0.103], ["N", 0.9997, 0.2784, 0.6017], ["O", 0.2198, 0.004, 0.864], ["Si", 0.3828, 0.5113, 0.357], ["O", 0.3803, 0.8195, 0.1991], ["Si", 0.8845, 0.7461, 0.9899], ["O", 0.251, 0.8523, 0.3751], ["O", 0.9796, 0.3394, 0.8196], ["Si", 0.5429, 0.3983, 0.5051], ["La", 0.1197, 0.5457, 0.59], ["O", 0.2904, 0.4357, 0.423], ["Si", 0.2403, 0.7254, 0.4259], ["O", 0.0821, 0.3691, 0.244], ["La", 0.2989, 0.1317, 0.9762], ["Si", 0.1248, 0.356, 0.1171], ["O", 0.1434, 0.1007, 0.6759], ["N", 0.5225, 0.5088, 0.4116], ["Si", 0.9389, 0.345, 0.9499], ["O", 0.2416, 0.9964, 0.202], ["O", 0.4004, 0.4481, 0.2356], ["N", 0.6027, 0.1974, 0.6764], ["O", 0.4103, 0.7497, 0.7137], ["Si", 0.1005, 0.1771, 0.5725], ["O", 0.6739, 0.4094, 0.2785], ["Si", 0.9198, 0.2231, 0.4913], ["O", 0.5783, 0.3398, 0.8663], ["Si", 0.4885, 0.9878, 0.4613], ["O", 0.4387, 0.0746, 0.5569], ["Si", 0.6961, 0.6597, 0.8019], ["Si", 0.7624, 0.5276, 0.941], ["O", 0.4842, 0.866, 0.5179], ["O", 0.1041, 0.6941, 0.4169], ["N", 0.326, 0.6422, 0.3388], ["N", 0.7152, 0.9962, 0.1977], ["Si", 0.6164, 0.5336, 0.2912], ["Si", 0.3941, 0.6851, 0.2182], ["O", 0.0603, 0.0208, 0.0731], ["N", 0.8855, 0.3219, 0.3862], ["N", 0.5302, 0.6417, 0.2331], ["O", 0.9419, 0.209, 0.9849], ["N", 0.41, 0.2583, 0.7293], ["Si", 0.1666, 0.981, 0.739], ["Si", 0.4055, 0.4022, 0.7056], ["O", 0.4112, 0.4774, 0.8187], ["O", 0.9196, 0.7383, 0.3052], ["N", 0.8034, 0.6613, 0.9039], ["N", 0.0166, 0.1142, 0.4694], ["O", 0.428, 0.7402, 0.9362], ["Si", 0.2748, 0.7702, 0.6789], ["O", 0.1273, 0.2174, 0.0996], ["O", 0.1337, 0.8192, 0.1332], ["Si", 0.3612, 0.4791, 0.1083], ["Si", 0.9893, 0.417, 0.3367], ["Si", 0.4722, 0.1942, 0.6085], ["N", 0.7302, 0.6192, 0.2655], ["O", 0.2525, 0.3983, 0.0841], ["N", 0.9372, 0.5009, 0.6672], ["O", 0.6302, 0.9632, 0.9854], ["O", 0.0043, 0.7685, 0.9239], ["N", 0.6703, 0.335, 0.4913], ["Si", 0.7393, 0.3188, 0.3598], ["Si", 0.7096, 0.9108, 0.0825], ["Si", 0.7014, 0.9493, 0.345], ["Si", 0.9763, 0.7457, 0.4284], ["O", 0.4137, 0.9958, 0.3451], ["N", 0.632, 0.5499, 0.8831], ["O", 0.0422, 0.4047, 0.0222], ["Si", 0.3031, 0.3351, 0.5139], ["O", 0.4651, 0.4529, 0.0251], ["N", 0.4941, 0.1377, 0.9093], ["N", 0.6587, 0.8161, 0.3606], ["O", 0.2535, 0.9073, 0.6624], ["O", 0.8283, 0.8685, 0.0223], ["O", 0.9794, 0.8745, 0.4748], ["N", 0.7377, 0.6452, 0.6673], ["Si", 0.0501, 0.7776, 0.7914], ["Si", 0.5228, 0.4596, 0.9], ["La", 0.5656, 0.71, 0.5513], ["Si", 0.0056, 0.1454, 0.0859], ["N", 0.8329, 0.0155, 0.367], ["O", 0.4798, 0.929, 0.825], ["O", 0.0616, 0.4576, 0.4404], ["O", 0.0418, 0.9669, 0.2895], ["N", 0.4405, 0.2924, 0.5031], ["N", 0.1861, 0.7305, 0.7874], ["O", 0.9276, 0.5145, 0.2641], ["Si", 0.4795, 0.7929, 0.8252], ["Si", 0.533, 0.2249, 0.8081], ["O", 0.3978, 0.9787, 0.0218], ["O", 0.3324, 0.615, 0.1118], ["Si", 0.8761, 0.6254, 0.6435], ["Si", 0.6441, 0.7353, 0.2466], ["Si", 0.8696, 0.6325, 0.2336], ["Si", 0.3239, 0.9188, 0.2807], ["O", 0.7236, 0.2041, 0.2872], ["O", 0.5124, 0.4554, 0.63], ["O", 0.6083, 0.7629, 0.7911], ["O", 0.6143, 0.0269, 0.4223]]}, "structure_after_r2scan": {"lattice_angstrom": [[11.689, -0.024, 0.226], [-0.024, 12.014, 0.006], [0.226, 0.006, 11.877]], "sites_fractional": [["O", 0.0467, 0.9034, 0.7449], ["Si", 0.1148, 0.9458, 0.1786], ["O", 0.8005, 0.175, 0.5354], ["Si", 0.9224, 0.363, 0.6942], ["Si", 0.9648, 0.9935, 0.4045], ["O", 0.213, 0.2342, 0.5139], ["O", 0.7881, 0.3202, 0.6973], ["Si", 0.7139, 0.257, 0.6045], ["La", 0.2435, 0.8135, 0.9736], ["O", 0.2805, 0.4075, 0.6401], ["O", 0.9675, 0.703, 0.7046], ["O", 0.8981, 0.6647, 0.5115], ["N", 0.2899, 0.6891, 0.5581], ["O", 0.6535, 0.7957, 0.1277], ["Si", 0.5054, 0.0026, 0.9393], ["N", 0.8176, 0.408, 0.9785], ["O", 0.9187, 0.1465, 0.1885], ["Si", 0.8022, 0.1001, 0.2512], ["O", 0.8994, 0.6738, 0.1054], ["N", 0.9984, 0.2761, 0.5997], ["O", 0.2142, 0.9978, 0.8525], ["Si", 0.3812, 0.5119, 0.3586], ["O", 0.3863, 0.8176, 0.2018], ["Si", 0.8837, 0.7452, 0.9902], ["O", 0.2524, 0.849, 0.3797], ["O", 0.9788, 0.3406, 0.8163], ["Si", 0.5408, 0.3996, 0.5064], ["La", 0.1201, 0.5483, 0.5943], ["O", 0.2896, 0.4387, 0.4324], ["Si", 0.2469, 0.7242, 0.4312], ["O", 0.0876, 0.3729, 0.2431], ["La", 0.2936, 0.1356, 0.9536], ["Si", 0.1266, 0.3582, 0.1141], ["O", 0.1406, 0.0921, 0.6671], ["N", 0.5213, 0.5076, 0.4119], ["Si", 0.9396, 0.3426, 0.949], ["O", 0.2441, 0.9917, 0.2075], ["O", 0.397, 0.4467, 0.238], ["N", 0.5985, 0.1961, 0.6703], ["O", 0.4211, 0.752, 0.7164], ["Si", 0.0976, 0.1731, 0.5696], ["O", 0.6814, 0.4139, 0.2782], ["Si", 0.9216, 0.226, 0.4868], ["O", 0.5775, 0.338, 0.8585], ["Si", 0.4822, 0.9887, 0.4635], ["O", 0.4294, 0.0767, 0.5574], ["Si", 0.6951, 0.6602, 0.8103], ["Si", 0.7634, 0.5219, 0.9399], ["O", 0.4777, 0.8687, 0.5205], ["O", 0.1066, 0.6993, 0.44], ["N", 0.3238, 0.64, 0.337], ["N", 0.7166, 0.9976, 0.1977], ["Si", 0.6211, 0.5354, 0.2937], ["Si", 0.397, 0.6838, 0.2165], ["O", 0.0697, 0.0255, 0.0734], ["N", 0.8901, 0.3252, 0.3842], ["N", 0.5344, 0.6397, 0.2343], ["O", 0.9484, 0.2076, 0.9827], ["N", 0.4038, 0.255, 0.7343], ["Si", 0.1656, 0.9739, 0.7284], ["Si", 0.3993, 0.3975, 0.711], ["O", 0.4058, 0.4705, 0.8249], ["O", 0.933, 0.7372, 0.3075], ["N", 0.8043, 0.6561, 0.9095], ["N", 0.0153, 0.1142, 0.4665], ["O", 0.4182, 0.7461, 0.938], ["Si", 0.2852, 0.7675, 0.6754], ["O", 0.1316, 0.2214, 0.0973], ["O", 0.1288, 0.8232, 0.1324], ["Si", 0.3642, 0.4792, 0.1106], ["Si", 0.9937, 0.4231, 0.3372], ["Si", 0.4662, 0.1938, 0.6084], ["N", 0.7353, 0.6239, 0.2712], ["O", 0.2543, 0.4041, 0.0791], ["N", 0.9297, 0.4971, 0.6618], ["O", 0.6244, 0.9638, 0.9916], ["O", 0.0051, 0.7672, 0.9187], ["N", 0.6714, 0.3401, 0.491], ["Si", 0.7429, 0.3221, 0.3585], ["Si", 0.7078, 0.9126, 0.0831], ["Si", 0.6986, 0.9501, 0.3449], ["Si", 0.976, 0.7481, 0.4343], ["O", 0.4132, 0.9947, 0.3462], ["N", 0.6327, 0.545, 0.8833], ["O", 0.0429, 0.4017, 0.0199], ["Si", 0.3004, 0.3352, 0.5173], ["O", 0.4712, 0.4484, 0.0277], ["N", 0.4971, 0.1366, 0.9063], ["N", 0.6561, 0.8181, 0.3612], ["O", 0.2585, 0.9014, 0.6538], ["O", 0.8267, 0.8676, 0.0173], ["O", 0.9729, 0.877, 0.4761], ["N", 0.7312, 0.648, 0.6731], ["Si", 0.0506, 0.7723, 0.7844], ["Si", 0.5224, 0.4547, 0.8987], ["La", 0.5647, 0.7146, 0.5444], ["Si", 0.0109, 0.1476, 0.0848], ["N", 0.8295, 0.0168, 0.3667], ["O", 0.4829, 0.9307, 0.8251], ["O", 0.0626, 0.4664, 0.4399], ["O", 0.039, 0.9688, 0.2894], ["N", 0.439, 0.2931, 0.5059], ["N", 0.188, 0.7274, 0.7796], ["O", 0.9335, 0.518, 0.2629], ["Si", 0.4824, 0.7966, 0.8302], ["Si", 0.5325, 0.2234, 0.8042], ["O", 0.3856, 0.9852, 0.015], ["O", 0.3388, 0.6133, 0.1126], ["Si", 0.8699, 0.6219, 0.6429], ["Si", 0.6462, 0.7359, 0.2488], ["Si", 0.8775, 0.6361, 0.2366], ["Si", 0.3261, 0.9155, 0.2828], ["O", 0.7251, 0.2073, 0.2894], ["O", 0.5075, 0.4519, 0.6329], ["O", 0.6162, 0.7683, 0.8179], ["O", 0.6109, 0.027, 0.4245]]}, "run_times": ["r²SCAN and HSE06 on the channel's crystal in our DFT code (4 atoms): 11 s on 16 vCPUs (Intel Xeon).", "melt, quench and vibrations of the glass with PET-MAD, 6 runs (116 atoms): 2,713 to 3,152 s each on 4 vCPUs (AMD EPYC).", "r²SCAN relaxation of the glass in our DFT code, 6 runs (116 atoms): 167 to 418 s each on 16 vCPUs (AMD EPYC, Intel Xeon).", "levels of the glass in our DFT code, once with HSE06 and twice with dielectric-dependent PBE0, 6 runs (116 atoms): 195 to 285 s each on 16 vCPUs (AMD EPYC).", "melt and quench of the insulator on the channel with PET-MAD, 10 runs (305 atoms): 1,014 to 4,996 s each on 16 vCPUs (AMD EPYC, Intel Xeon).", "r²SCAN relaxation of the stack in our DFT code, 10 runs (395 atoms): 495 to 1,679 s each on 16 vCPUs (AMD EPYC, Intel Xeon)."]}